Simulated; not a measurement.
{"subject": "Diffusion of one Ir adatom at a B step (with a triangular microfacet) of Au(111)", "series": ["Adatoms at a B step (with a triangular microfacet) of Au(111), in which the adatom changes", "Ir adatoms at a B step (with a triangular microfacet) of metals' close-packed faces, in which the substrate's metal changes"], "substrate": "The cell has Au₉₆ and one adatom, in 11.60 × 13.60 Å at 90°, and is 25.6 Å high. It was cut from the fcc crystal (a = 4.101 Å in r²SCAN+rVV10), with close-packed rows along x, and its lowest 48 atoms are held. The slab is the vicinal (3 3 2) face, whose straight steps have no kinks and lie only five or six rows apart. The clean slab was relaxed in each semilocal method, also from one random shake, which found nothing lower by over 0.02 eV. No other reconstruction was tried, whatever the real face does.", "method": {"r²SCAN+rVV10": "Plane-wave PAW in the DFT code, with a cutoff of 570 eV (the middle of a smooth one), 3 × 3 k-points centred on Γ, Gaussian smearing of 0.15 eV extrapolated to zero, and a dipole correction. Spin is collinear, with a free moment. Each site and saddle is converged to 0.03 eV/Å on DFT's own forces, and each saddle's DFT curvature along its path is negative or nearly zero, unless a doubt says otherwise. Forces had an SCF tolerance of 1e-6 eV an atom, which is looser than the default. Each energy had the default, and the program's search for lower electronic states.", "PBEsol": "Converged in the same way at its own lattice constant (-0.4%), with a cutoff of 420 eV. Its points began at r²SCAN+rVV10's, and it had no search of its own for other sites or paths.", "RPBE": "Converged in the same way at its own lattice constant (+2.4%), with a cutoff of 420 eV. r²SCAN+rVV10's points didn't give its barriers, so it had a search of its own, from those paths.", "search": "The learned potential PET-MAD-S v1.6.0, corrected to this case's 43 r²SCAN+rVV10 points, proposed the structures. From 19 unlike places it found 6 sites and traced 8 paths between sites, and 2 exchanges with one surface atom, of which DFT followed the lowest if it came within about 0.6 eV of the hops. Every energy here is DFT's, but which sites a saddle joins, and the stability of each point in other directions, rest on that corrected potential.", "left_out": "The energies have no zero-point or thermal part, and no spin–orbit coupling. The cell is neutral, and the surface has no defects but those named."}, "known_errors": ["Against 5 measured barriers along steps, r²SCAN+rVV10's median error is 35% (0.27 eV), and against 10 measured Ehrlich–Schwoebel barriers it is 0.15 eV (120% of their mean size), with 0.68 eV the worst. PBEsol's are 39% and 136%, and RPBE's 30% and 98%. Always guessing the median measured value would err by 18% and 0.05 eV (44%), so both miss our marks. It was noticed afterwards that one measured descent probably counts from a trap at the step's brink. Counted so, r²SCAN+rVV10's median error falls to 0.10 eV (85%), which still misses. Real steps have kinks, at which descent can be easier. On flat faces, mostly of metals, r²SCAN+rVV10's barriers have a median error of 26% against 87 measurements, which misses our mark of 20%.", "Against 26 measured adsorption energies of metal atoms, nearly all on metals, r²SCAN+rVV10's median error is 26% (0.53 eV; always guessing the measured median gives 15%), and it binds too strongly in 21. That misses our mark of 10%.", "A harder search from other starts, begun on another potential, was made for 7 random cases of this sort (1 slower one had not ended, and may do worse). It changed none of 27 barriers by over 0.03 eV, and 1 more had a value in only one of the searches. Rearranged structures are only met by chance, and it met one over 0.1 eV below the usual search's lowest in none of those cases.", "In 4 random cases at steps, one more layer with a finer k-mesh and more vacuum changed barriers by a mean of 0.02 eV (4% of their mean size) and at most 0.05 eV, and adsorption energies by a mean of 0.01 eV (1% or less of their mean size) and at most 0.01 eV. It changed one case's Ehrlich–Schwoebel barriers by more, from +0.09 to -0.06 eV by a hop, and from -0.07 to -0.16 by exchange. Wider terraces weren't tried. "], "meanings": "An adsorption energy is from the clean slab and the free atom, and is negative where the atom binds. The terrace's hop runs along the step, between the first and second rows behind the edge's own. A barrier for descending counts from the lowest site at the brink, or from the terrace's if the brink has none. An Ehrlich–Schwoebel barrier is the descent's saddle less that of the terrace's hop. In an exchange the adatom takes the place of an atom of the edge, and pushes it out to the step's foot. Exchange on the terrace and along the foot isn't covered, though on some (100) faces it is the terrace's easier move.", "doubts": ["Some of these results are doubtful; see the notes after them."], "energies_eV": {"barrier for hopping on the terrace": {"r²SCAN+rVV10": 0.146}, "barrier for hopping along the step's foot": {"r²SCAN+rVV10": 0.556, "PBEsol": 0.615}, "barrier for descending by a hop": {"r²SCAN+rVV10": 0.552, "PBEsol": 0.593}, "barrier for descending by exchange": {"r²SCAN+rVV10": 0.033, "PBEsol": 0.052}, "energy at the step's foot, from the terrace": {"r²SCAN+rVV10": -1.152}, "adsorption energy at the step's foot": {"r²SCAN+rVV10": -4.694, "PBEsol": -5.466}}, "not_found": ["RPBE has no barrier for hopping along the step's foot, as its search found no stable site or no path for that.", "RPBE has no barrier for descending by a hop, as its search found no stable site or no path for that.", "The adsorption energy in the rearranged structure isn't given in r²SCAN+rVV10, as a structure that it uses has a whole endless row of the surface slid along, which only so small a cell allows."], "agreement_between_methods": ["The barrier for hopping along the step's foot spans 0.059 eV among these 2 methods, or 10% of their mean size.", "The adsorption energy at the step's foot spans 0.772 eV among these 2 methods, or 15% of their mean size.", "Of descent by a hop and descent by exchange, descent by exchange is lower in r²SCAN+rVV10 and PBEsol.", "They agree on the sign of each energy that more than one of them gives."], "rates_per_second": {"about": "At 25, 100, 250 and 400 °C, for crossing one copy of that saddle from the site that its barrier counts from, by transition-state theory with no tunnelling or recrossing. Every method takes r²SCAN+rVV10's prefactors, which treat the adatom alone, on a held slab, as a quantum harmonic oscillator. The prefactors haven't been checked against measurements, and an error of 0.1 eV in a barrier changes a rate 49-fold at 25 °C and 5.6-fold at 400 °C.", "hopping on the terrace": {"prefactor": "2.1e12, 2.1e12, 2.1e12, 2.1e12 (from vibrations of 1.7, 3.2 and 4.1 THz at the site, and 2.9 and 3.6 THz across the saddle)", "note": "The barrier is under 3 kT from 400 °C in r²SCAN+rVV10. The motion is then no longer by separate hops, and the rate is only a scale.", "r²SCAN+rVV10": "7.1e9, 2.2e10, 8.1e10, 1.7e11", "PBEsol": "2.0e9, 8.0e9, 3.9e10, 9.5e10", "RPBE": "7.2e8, 3.5e9, 2.2e10, 6.1e10", "fastest_over_slowest": "9.9, 6.3, 3.7, 2.8"}, "hopping along the step's foot": {"prefactor": "2.1e12, 2.1e12, 2.1e12, 2.1e12 (assumed to be that for hopping on the terrace, so these rates may be tenfold off or more)", "r²SCAN+rVV10": "8.3e2, 6.4e4, 9.1e6, 1.4e8", "PBEsol": "8.4e1, 1.0e4, 2.5e6, 5.2e7", "fastest_over_slowest": "9.9, 6.3, 3.7, 2.8"}, "descending by a hop": {"prefactor": "2.0e12, 2.0e12, 2.0e12, 2.0e12 (from vibrations of 2.7, 2.8 and 3.7 THz at the site, and 3.5 and 4.0 THz across the saddle)", "r²SCAN+rVV10": "9.4e2, 7.0e4, 9.6e6, 1.5e8", "PBEsol": "1.9e2, 2.0e4, 3.9e6, 7.3e7", "fastest_over_slowest": "4.9, 3.6, 2.5, 2"}, "descending by exchange": {"prefactor": "2.1e12, 2.1e12, 2.1e12, 2.1e12 (assumed to be that for hopping on the terrace, so these rates may be tenfold off or more)", "note": "The barrier is under 3 kT from 25 °C in r²SCAN+rVV10 and PBEsol. The motion is then no longer by separate hops, and the rate is only a scale.", "r²SCAN+rVV10": "5.8e11, 7.5e11, 1.0e12, 1.2e12", "PBEsol": "2.8e11, 4.1e11, 6.6e11, 8.5e11", "fastest_over_slowest": "2.1, 1.8, 1.5, 1.4"}}, "sites_and_saddles_in_r²SCAN+rVV10": {"terrace site": {"nearest_neighbours_A": "2 Au at 2.53, 1 Au at 2.73, 1 Au at 2.77", "distance_beyond_the_edge's_row_A": -4.93, "height_over_the_edge's_row_A": 1.93, "most_displaced_atom_of_the_slab": "Au, by 0.37 Å", "adatom's_Bader_charge_e": 0.04, "adatom's_Hirshfeld_moment_muB": 1.37, "cell's_moment_muB": 1.56, "change_in_the_work_function_eV": -0.16, "atoms_around_the_adatom_A": "Ir 0.00 0.00 0.00; Au 1.72 0.45 -1.81; Au -1.72 0.45 -1.81; Au 0.00 -1.95 -1.91; Au 0.00 2.61 -0.95; Au 2.95 -2.02 -2.15; Au -2.95 -2.02 -2.15"}, "saddle on the terrace": {"energy_over_the_terrace_site_eV": 0.146, "nearest_neighbours_A": "1 Au at 2.55, 1 Au at 2.56, 1 Au at 2.63", "distance_beyond_the_edge's_row_A": -3.86, "height_over_the_edge's_row_A": 1.95, "most_displaced_atom_of_the_slab": "Au, by 0.32 Å", "adatom's_Bader_charge_e": 0.07, "adatom's_Hirshfeld_moment_muB": 1.67, "cell's_moment_muB": 1.81, "change_in_the_work_function_eV": -0.2, "adatom's_rough_share_of_the_motion_along_the_path": 0.51, "atoms_around_the_adatom_A": "Ir 0.00 0.00 0.00; Au -1.33 -0.78 -2.03; Au 0.44 2.01 -1.52; Au 1.81 -0.64 -1.80; Au -2.51 1.70 -1.39; Au 0.30 -3.04 -2.33; Au 3.28 1.79 -1.47; Au 0.27 0.65 -4.11"}, "site at the brink": {"energy_over_the_terrace_site_eV": -0.164, "nearest_neighbours_A": "2 Au at 2.55, 1 Au at 2.56", "distance_beyond_the_edge's_row_A": -0.57, "height_over_the_edge's_row_A": 1.85, "most_displaced_atom_of_the_slab": "Au, by 0.25 Å", "adatom's_Bader_charge_e": 0.03, "adatom's_Hirshfeld_moment_muB": 1.51, "cell's_moment_muB": 1.67, "change_in_the_work_function_eV": -0.18, "atoms_around_the_adatom_A": "Ir 0.00 0.00 0.00; Au 1.63 1.03 -1.66; Au -1.63 1.03 -1.66; Au 0.00 -1.67 -1.94; Au 2.90 -1.52 -1.98; Au -2.90 -1.52 -1.98"}, "saddle of the descent by a hop": {"energy_over_the_terrace_site_eV": 0.388, "nearest_neighbours_A": "2 Au at 2.51, 1 Au at 2.63", "distance_beyond_the_edge's_row_A": 0.72, "height_over_the_edge's_row_A": 1.67, "most_displaced_atom_of_the_slab": "Au, by 1.69 Å, with its neighbours 1 Ir at 2.63, 2 Au at 2.70, 2 Au at 2.82 Å", "adatom's_Bader_charge_e": 0.03, "adatom's_Hirshfeld_moment_muB": 1.38, "cell's_moment_muB": 1.42, "change_in_the_work_function_eV": -0.16, "adatom's_rough_share_of_the_motion_along_the_path": 0.62, "atoms_around_the_adatom_A": "Ir 0.00 0.00 0.00; Au -1.77 -0.43 -1.73; Au 1.77 -0.43 -1.73; Au 0.00 1.76 -1.96; Au 0.00 -2.70 -1.98; Au -2.95 -2.86 -2.06; Au 2.95 -2.86 -2.07"}, "saddle of the descent by exchange": {"energy_over_the_terrace_site_eV": -0.131, "nearest_neighbours_A": "1 Au at 2.52, 1 Au at 2.53, 1 Au at 2.62", "distance_beyond_the_edge's_row_A": -0.74, "height_over_the_edge's_row_A": 1.78, "most_displaced_atom_of_the_slab": "Au, by 0.47 Å", "adatom's_Bader_charge_e": 0.03, "adatom's_Hirshfeld_moment_muB": 1.44, "cell's_moment_muB": 1.55, "change_in_the_work_function_eV": -0.14, "adatom's_rough_share_of_the_motion_along_the_path": 0.48, "atoms_around_the_adatom_A": "Ir 0.00 0.00 0.00; Au -1.28 1.42 -1.65; Au 0.54 -1.61 -1.88; Au 1.89 1.03 -1.50; Au -2.32 -1.30 -1.74; Au 3.38 -1.41 -1.89"}, "site at the step's foot": {"energy_over_the_terrace_site_eV": -1.152, "nearest_neighbours_A": "1 Au at 2.54, 2 Au at 2.68, 2 Au at 2.69", "distance_beyond_the_edge's_row_A": 2.34, "height_over_the_edge's_row_A": -0.33, "most_displaced_atom_of_the_slab": "Au, by 0.55 Å", "adatom's_Bader_charge_e": 0.03, "adatom's_Hirshfeld_moment_muB": 1.05, "cell's_moment_muB": 1.19, "change_in_the_work_function_eV": 0.03, "atoms_around_the_adatom_A": "Ir 0.00 0.00 0.00; Au 0.02 -0.98 -2.35; Au -1.46 1.77 -1.39; Au -1.45 -2.26 0.01; Au 1.48 1.75 -1.39; Au 1.48 -2.25 0.00; Au -2.88 -0.65 -1.88; Au 2.92 -0.65 -1.89"}, "saddle along the step's foot": {"energy_over_the_terrace_site_eV": -0.596, "nearest_neighbours_A": "1 Au at 2.54, 1 Au at 2.58, 1 Au at 2.64, 1 Au at 2.69, 1 Au at 2.75", "distance_beyond_the_edge's_row_A": 1.61, "height_over_the_edge's_row_A": -0.27, "most_displaced_atom_of_the_slab": "Au, by 1.24 Å, with its neighbours 1 Ir at 2.54, 1 Au at 2.67, 1 Au at 2.74, 1 Au at 2.83, 1 Au at 2.95 Å", "adatom's_Bader_charge_e": 0.07, "adatom's_Hirshfeld_moment_muB": 1.09, "cell's_moment_muB": 1.24, "change_in_the_work_function_eV": 0.04, "adatom's_rough_share_of_the_motion_along_the_path": 0.39, "atoms_around_the_adatom_A": "Ir 0.00 0.00 0.00; Au 0.44 -2.29 1.02; Au -1.34 -0.03 -2.20; Au 1.76 -0.06 -1.96; Au 0.26 2.35 -1.28; Au -2.25 -1.59 0.03; Au 3.05 -1.68 0.08; Au 0.25 -2.56 -2.37; Au -2.66 2.39 -1.49"}, "rearranged structure": {"energy_over_the_terrace_site_eV": -1.89, "nearest_neighbours_A": "1 Au at 2.62, 2 Au at 2.69, 1 Au at 2.73, 2 Au at 2.83, 2 Au at 2.85, 2 Au at 3.05", "distance_beyond_the_edge's_row_A": 3.23, "height_over_the_edge's_row_A": -2.14, "most_displaced_atom_of_the_slab": "Au, by 1.81 Å, with its neighbours 2 Au at 2.73, 1 Au at 2.76, 1 Au at 2.80, 1 Au at 2.82, 1 Ir at 2.83, 1 Au at 2.96, 1 Au at 2.97, 1 Au at 3.01 Å", "adatom's_Bader_charge_e": 0.0, "adatom's_Hirshfeld_moment_muB": 0.0, "change_in_the_work_function_eV": 0.13, "atoms_around_the_adatom_A": "Ir 0.00 0.00 0.00; Au -0.01 -2.48 -0.82; Au -1.43 2.23 0.46; Au 1.43 2.23 0.46; Au 0.00 1.64 -2.18; Au 2.83 -0.10 -0.02; Au -2.83 -0.10 -0.02; Au 1.48 -1.99 1.40; Au -1.48 -1.99 1.41; Au 1.46 -0.80 -2.55; Au -1.47 -0.80 -2.55; Au 2.93 1.65 -2.22; Au -2.93 1.65 -2.22"}}, "clean_surface": {"work_function_eV": {"r²SCAN+rVV10": 5.19, "PBEsol": 5.21, "RPBE": 4.96}}, "free_atom": {"moment_muB": {"r²SCAN+rVV10": 3.0, "PBEsol": 3.0, "RPBE": 3.0}}, "notes_on_the_results": {"doubts": ["The search met a structure in which the atom has gone beneath the surface, or displaced or reacted with its atoms, and which is 0.74 eV lower in r²SCAN+rVV10. So any barriers are those of a metastable adatom, and the barrier to that structure, which wasn't calculated, may be lower.", "At the rearranged structure an atom far from the adatom has moved by 1.6 Å, so its energy probably depends on the cell's size.", "The methods give the adatom unlike spins at its lowest site, with 1.0 μB in r²SCAN+rVV10 and 0.0 μB in PBEsol."]}, "run_times": ["r²SCAN+rVV10 relaxation of a bulk metal in the DFT code (1 atoms): 8 s on 8 vCPUs (AMD EPYC).", "r²SCAN+rVV10 relaxation of a clean slab (96 atoms): 1,033 s on 16 vCPUs (Intel Xeon).", "search for sites and paths on the learned potential PET-MAD-S v1.6.0 (97 atoms): 436 s on 8 vCPUs (Intel Xeon).", "r²SCAN+rVV10 single points that steer the search in the DFT code, 10 runs (97 atoms): 22 to 47 s each on one H100.", "search for sites and paths on the learned potential PET-MAD-S v1.6.0, corrected to the DFT points so far, 14 runs (97 atoms): 163 to 646 s each on 8 vCPUs (AMD EPYC, Intel Xeon).", "r²SCAN+rVV10 points that settle a minimum, and its search for lower states, in the DFT code, 4 runs (97 atoms): 72 to 117 s each on one H100.", "r²SCAN+rVV10 points that settle a saddle, and its search for lower states, in the DFT code, 6 runs (97 atoms): 82 to 163 s each on one H100.", "r²SCAN+rVV10 single point of a clean slab, with the search for lower states, in the DFT code (96 atoms): 2,625 s on 16 vCPUs (AMD EPYC 9755).", "r²SCAN+rVV10 states of a free atom in the DFT code (1 atoms): 242 s on 8 vCPUs (AMD EPYC).", "r²SCAN+rVV10 single points for the adatom's vibrations in the DFT code, 4 runs (97 atoms): 102 to 126 s each on one H100.", "PBEsol relaxation of a bulk metal in the DFT code (1 atoms): 7 s on 8 vCPUs (AMD EPYC).", "PBEsol relaxation of a clean slab, 2 runs (96 atoms): 101 to 1,015 s each on 16 vCPUs (Intel Xeon, Intel Xeon 6975P-C).", "PBEsol single point of a clean slab, with the search for lower states, in the DFT code (96 atoms): 1,478 s on 16 vCPUs (Intel Xeon).", "PBEsol states of a free atom in the DFT code (1 atoms): 30 s on 8 vCPUs (AMD EPYC).", "PBEsol points that settle a minimum, and its search for lower states, in the DFT code, 3 runs (97 atoms): 38 to 39 s each on one H100.", "PBEsol points that settle a saddle, and its search for lower states, in the DFT code, 6 runs (97 atoms): 47 to 74 s each on one H100.", "RPBE relaxation of a bulk metal in the DFT code (1 atoms): 7 s on 8 vCPUs (AMD EPYC).", "RPBE relaxation of a clean slab, 2 runs (96 atoms): 78 to 1,030 s each on 16 vCPUs (AMD EPYC, Intel Xeon Platinum 8488C).", "RPBE single point of a clean slab, with the search for lower states, in the DFT code (96 atoms): 596 s on 16 vCPUs (Intel Xeon).", "RPBE states of a free atom in the DFT code (1 atoms): 49 s on 8 vCPUs (AMD EPYC).", "RPBE points that settle a minimum, and its search for lower states, in the DFT code, 6 runs (97 atoms): 40 to 102 s each on one H100.", "RPBE points that settle a saddle, and its search for lower states, in the DFT code, 7 runs (97 atoms): 53 to 85 s each on one H100.", "RPBE single points that steer the search in the DFT code, 4 runs (97 atoms): 13 to 21 s each on one H100."]}